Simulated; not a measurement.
{"formula": "CaZn3O4", "space_group": "Amm2", "property": "band gap", "method": {"name": "HSE06, without phonons or spin–orbit coupling, but for the values that name the coupling", "program": "dft", "known_error": "In our tests on 31 oxides and halides of Zn, Cd, Ga, In, Ge, Sn or Sb, HSE06's gap was nearly always narrower than the measured one, by 0.55 eV on average."}, "notes": ["HSE06's band edges were sought on its k-mesh, at points where the ground state's bands lie at or near their edges, and where its own levels pointed to a narrower gap. So a place that symmetry doesn't fix is usually taken from those bands, and is only rough.", "Coordinates of k are in the reciprocal axes of the conventional cell."], "structure": {"cell": {"a": 3.318, "b": 7.494, "c": 8.043}, "sites": [["Ca", "2a", 0, 0, 0], ["Zn", "2a", 0, 0, 0.3939], ["Zn", "4e", 0.5, 0.202, 0.6757], ["O", "2b", 0.5, 0, 0.2429], ["O", "2b", 0.5, 0, 0.8198], ["O", "4d", 0, 0.2042, 0.5461]], "relaxed_in": "r²SCAN", "starting_structure": "a calculated one from the Alexandria database"}, "values": {"band_gap_eV": 2.84, "gap_type": "indirect", "valence_top_at": "near k = (0, 0.25, 0)", "conduction_bottom_at": "Γ", "least_direct_gap_eV": 2.87, "least_direct_gap_at": "Γ", "band_gap_with_spin_orbit_eV": 2.84}, "ground_state": {"method": "r²SCAN", "program": "dft", "energy_above_hull_meV_per_atom": 97, "band_gap_eV": 1.68, "magnetic_order": "none"}, "notes_on_the_results": {"notes": ["At their nearest, the two edges' k-points lie 0.21 Å⁻¹ apart.", "Spin–orbit coupling doesn't change the gap in r²SCAN on this structure, and so is taken not to change HSE06's."]}, "run_times": {"this_property": ["HSE06 single point with band energies (8 atoms, 105 k-points, bands at 5 k-points): 17 s on 16 vCPUs (AMD EPYC).", "r²SCAN+SOC single point with band energies (8 atoms, 90 k-points, with a search for the band edges over many further k-points): 16 s on 16 vCPUs (AMD EPYC).", "Together these used 8.8 vCPU-minutes.", "Of these, the runs added for a study of the band edges with spin–orbit coupling (methods run: r²SCAN+SOC) used 4.3 vCPU-minutes.", "A calculation may also rest on runs that weren't added for it."]}}